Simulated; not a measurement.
{"formula": "LaPdZn4", "space_group": "Pmma", "property": "electric field gradients and quadrupole couplings", "method": {"name": "r²SCAN", "program": "our DFT code", "known_error": "In our tests on 74 crystals, 83 quadrupole couplings of various elements lay typically 10% from the measured ones, and within 25% four times in five, though small ones can be far off."}, "notes": ["The gradients are for atoms at rest. Vzz is the tensor's principal value of largest size. A coupling is the size of eQVzz/h, for the isotope's tabulated quadrupole moment Q (Stone, IAEA, INDC(NDS)-0833, 2021). A site's number counts its element's sites in the structure's order.", "The gradient at Pd is what is left of large parts that cancel. In our repeats of gradients over 0.3 × 10²¹ V/m² that passed our other checks, our DFT code's and VASP's sizes differed by over a quarter at 3 of 36 sites of Pd and 12 of 55 of Pt."], "caution": "Some of these results are doubtful; see the notes after them.", "values": {"sites": {"La": {"Vzz_1e21_V_per_m2": -4.55, "asymmetry": 0.58, "Vzz_axis": "along b", "isotope": "139La", "quadrupole_coupling_size_MHz": 22.6, "highest_NQR_line_MHz": 4.68}, "Pd": {"Vzz_1e21_V_per_m2": 10.3, "asymmetry": 0.4, "isotope": "105Pd", "quadrupole_coupling_size_MHz": 165, "highest_NQR_line_MHz": 47.9}, "Zn1": {"Vzz_1e21_V_per_m2": -7.39, "asymmetry": 0.04, "isotope": "67Zn", "quadrupole_coupling_size_MHz": 21.8, "highest_NQR_line_MHz": 6.54}, "Zn2": {"Vzz_1e21_V_per_m2": 1.7, "asymmetry": 0.95, "isotope": "67Zn", "quadrupole_coupling_size_MHz": 5.02, "highest_NQR_line_MHz": 1.34}, "Zn3": {"Vzz_1e21_V_per_m2": 3.56, "asymmetry": 0.03, "isotope": "67Zn", "quadrupole_coupling_size_MHz": 10.5, "highest_NQR_line_MHz": 3.15}}}, "structure": {"cell": {"a": 7.873, "b": 4.097, "c": 6.979}, "sites": [["La", "2e", 0.25, 0, 0.3896], ["Pd", "2e", 0.25, 0, 0.792], ["Zn", "2a", 0, 0, 0], ["Zn", "2f", 0.25, 0.5, 0.0465], ["Zn", "4j", 0.0459, 0.5, 0.7266]], "relaxed_in": "r²SCAN", "starting_structure": "a calculated one from the Alexandria database"}, "ground_state": {"method": "r²SCAN", "program": "our DFT code", "energy_above_hull_meV_per_atom": 84, "magnetic_order": "none"}, "notes_on_the_results": {"notes": ["At Pd, Zn1, Zn2 and Zn3, a coarser mesh of k-points may change the gradient by up to a quarter, or by 0.04 × 10²¹ V/m² where it is small.", "Where the asymmetry is near 1, Vzz's sign and axis say little."]}, "run_times": {"this_property": ["Our DFT code, r²SCAN single point with electric field gradients, 2 runs (12 atoms): 27 s (400 k-points) and 41 s (840 k-points) on 16 vCPUs (Intel Xeon)."]}}